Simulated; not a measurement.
{"formula": "Pu4PCl5", "space_group": "C2/m", "property": "effective masses", "method": {"name": "r²SCAN+rVV10 without spin–orbit coupling or phonons, as the bare bands' conductivity masses, averaged over each edge's carriers at 300 K", "program": "The DFT code and BoltzTraP2 26.3.1", "known_error": "We have no test on magnets or on bands as narrow as its electrons', whose masses depend strongly on the functional, and whose real carriers often hop as small polarons."}, "notes": ["A carrier's mass is the harmonic mean over directions.", "The distance to the next band is the least at one k-point, among the states within 0.1 eV of the edge.", "The moments are held in their order, which a real crystal may have lost at 300 K. Another order, even of nearly the same energy, can halve or double a heavy mass.", "Values are capped at 50 mₑ. A heavier mass is only rough, and the interpolation's noise can make it far too light.", "In reality an actinide's 5f bands are much changed by spin–orbit coupling and by correlation, which are left out, so the figures for any edge that is made of them are only a rough guide.", "The remaining notes are on the crystal's structure and ground state.", "A partly filled 5f shell has several states in r²SCAN, and a calculation can end in one that is up to 0.1 eV per atom above the lowest, with another gap and another ranking of the magnetic orders.", "r²SCAN puts the filled 5f levels of plutonium too high and the empty ones too low, so the real gap may be much wider than r²SCAN's, as it was by 1.5 to 2 eV in our tests of three dioxides.", "r²SCAN+rVV10 can choose the wrong magnetic order, or give one to a crystal that really has none."], "caution": "Some of these results are doubtful; see the notes after them.", "structure": {"cell": {"a": 16.861, "b": 3.787, "c": 8.262, "beta": 100.39}, "sites": [["Pu", "4i", 0.1681, 0, 0.0683], ["Pu", "4i", 0.4909, 0, 0.757], ["P", "2a", 0, 0, 0], ["Cl", "2c", 0, 0, 0.5], ["Cl", "4i", 0.3243, 0, 0.6723], ["Cl", "4i", 0.3395, 0, 0.1976]], "relaxed_in": "r²SCAN+rVV10", "starting_structure": "a calculated one from the Alexandria database"}, "values": {"electron_mass_mₑ": 8.0, "electron_masses_by_direction_mₑ": {"along b": 3.3, "at 4° from [10−1]": 18, "at 20° from the normal to the ab plane": "over 50"}, "electron_density_of_states_mass_mₑ": 9.0, "effective_density_of_conduction_states_at_300_K_per_cm3": 6.8e+20, "distance_to_the_next_conduction_band_of_its_spin_eV": 0.0, "hole_mass_mₑ": 2.5, "hole_masses_by_direction_mₑ": {"along b": 0.89, "at 5° from [10−1]": 14, "at 29° from the normal to the ab plane": "over 50"}, "hole_density_of_states_mass_mₑ": 4.2, "effective_density_of_valence_states_at_300_K_per_cm3": 2.2e+20, "distance_to_the_next_valence_band_of_its_spin_eV": 0.0}, "ground_state": {"method": "r²SCAN+rVV10", "program": "dft", "energy_above_hull_meV_per_atom": 40, "magnetic_order": "antiferromagnetic"}, "notes_on_the_results": {"notes": ["Electrons: 3.30 mₑ along b, 17.5 at 4° from [10−1] and 71 at 20° from the normal to the ab plane, with a harmonic mean of 8.01. Their density-of-states mass, with all bands and valleys, is 9.03 mₑ. At the edge's own wavevector, the next band of its spin lies 0.10 eV higher. Among the states within 0.1 eV of the edge, that vertical distance falls to zero.", "Holes: 0.89 mₑ along b, 13.8 at 5° from [10−1] and 57 at 29° from the normal to the ab plane, with a harmonic mean of 2.48. Their density-of-states mass, with all bands and valleys, is 4.23 mₑ. At the edge's own wavevector, the next band of its spin lies 0.10 eV lower. Among the states within 0.1 eV of the edge, that vertical distance falls to zero.", "The gap of these bands, 0.12 eV, is well under HSE06's, 0.37, so their edges may be other states than the real ones, or have other shapes.", "The magnetic cell is twice as large as the crystal's primitive cell. That folds the bands, so the next band can be the same one, brought from another wavevector.", "The remaining notes are on the crystal's structure and ground state.", "The ground state's moments on plutonium are the spins alone, without the orbital moments that spin–orbit coupling brings. The real moments on plutonium, and their order, may be quite different, or they may vanish."]}, "run_times": {"this_property": ["r²SCAN+rVV10 single point with band energies, 5 runs (20 atoms, 216 k-points, spin-polarised): from 3.8 min (bands at 34 k-points) to 9.5 min (bands at 320 k-points) on 16 vCPUs (Intel Xeon), summing to 30 min.", "BoltzTraP2, band interpolation and Boltzmann transport (20 atoms, 28 bands, 446 irreducible k-points): 6 s on 4 vCPUs (AMD EPYC).", "Together these used 7.9 vCPU-hours."]}}